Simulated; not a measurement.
{"formula": "CaNi2Sb2", "space_group": "C2/m", "property": "band gap", "method": {"name": "HSE06, without phonons or spin–orbit coupling, but for the values that name the coupling", "program": "dft", "known_error": "In our tests HSE06 closed several narrow gaps, of up to 0.3 eV, and an optical one of 0.75 eV. A zero can also be false where the real crystal has a lower symmetry."}, "caution": "The crystal's structure or ground state is in some doubt; see the notes after the results.", "values": {"band_gap_eV": 0.0, "band_gap_with_spin_orbit_eV": 0.0}, "structure": {"cell": {"a": 5.971, "b": 6.382, "c": 5.944, "beta": 117.02}, "sites": [["Ca", "2a", 0, 0, 0], ["Ni", "4h", 0, 0.2073, 0.5], ["Sb", "4i", 0.3917, 0, 0.7198]], "relaxed_in": "r²SCAN", "starting_structure": "a calculated one from the Alexandria database"}, "ground_state": {"method": "r²SCAN", "program": "dft", "energy_above_hull_meV_per_atom": 21, "band_gap_eV": 0.0, "band_gap_with_spin_orbit_eV": 0.0, "magnetic_order": "none"}, "notes_on_the_results": {"notes": ["When HSE06 is made self-consistent with spin–orbit coupling, there is still no gap.", "The remaining notes are on the crystal's structure and ground state.", "Another structure of this formula, one from Alexandria in space group P4/nmm, lies 7 meV per atom below the crystal."]}, "run_times": {"this_property": ["HSE06 single point with band energies (5 atoms, 180 k-points, bands at 8 k-points): 18 s on 16 vCPUs (AMD EPYC).", "r²SCAN+SOC single point with band energies (5 atoms, 256 k-points, with a search for the band edges over many further k-points): 17 s on 16 vCPUs (AMD EPYC).", "HSE06+SOC single point with band energies (5 atoms, 180 k-points, bands at 3 k-points): 2.2 min on 16 vCPUs (AMD EPYC).", "Together these used 45 vCPU-minutes."]}}